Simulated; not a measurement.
{"film": "amorphous In–Ga–Zn oxide (In:Ga:Zn = 3:1:1)", "defect": "an oxygen vacancy", "series": "Oxygen vacancies in amorphous In–Ga–Zn oxide (In:Ga:Zn = 3:1:1), from site to site", "method": "Plane-wave PAW DFT in our DFT code, at the one k-point (¼, ¼, ¼) and at the film's own fixed lattice. r²SCAN found the structures, with the middle of a smooth cutoff at 330 eV in the searches and then at 540 eV. HSE06, DD-PBE0 and HISS are single points at those structures, at 510 eV. DD-PBE0 has 1/ε∞ = 0.26 of exact exchange, by the film's calculated ε∞, and HISS is a double range-separated hybrid. An even number of electrons was relaxed without spin, and then tested for a lower magnetic state in r²SCAN, but in the hybrids only at saddles with a narrow gap. \"HSE06, relaxed\" is no single point, but has each structure converged again in HSE06. At each charge DFT relaxed starting structures about the site, and for a full shell that stayed there a learned potential proposed more. The lowest form at the site was taken, which needn't be the lowest in the cell. Where hops were searched, it then settled, step by step, into any lower minimum that it reaches with its electrons kept, either over less than 0.2 eV or, if that minimum is no hop away, by a way no higher than its lowest hop. Values are for the settled form unless they say otherwise. A vacancy lies at that O site of the perfect film which is left over when all O are matched to those by the least movement, so it can move while trapped electrons stay on some of the same metals. An ionised one often settles at another site, and its main level then includes that move. Annealing, which wasn't done, would let an ionised one find lower sites and the glass close up further about it, and so raise its levels. A formation energy has the Fermi level at the conduction edge, counts O from ½O₂ and H from ½H₂ at rest, and has Kumagai and Oba's correction for a charge's images. A level (q/q′) is the Fermi level at which those charges tie. Levels are counted from the same method's conduction edge in the perfect cell, with its atoms at rest, so a negative one is in the gap and a positive one in the band. That edge is at Γ, from a 2×2×2 mesh. Electrons that spread over more than a quarter of the atoms are the band's, and give no value. Atoms' shares and charges, lengths and harmonic wavenumbers are r²SCAN's. A free energy adds the ideal gas and three modes for each atom that comes or goes, and no other change in the film's vibrations or edges. To see whether the glass itself had relaxed, each full shell's form was undone, with any missing O put back in the best of up to 25 holes. A form one hop away wasn't, and may include such a gain. It's the end of one of the lowest few hops, and others may end lower. In, Ga and Zn count as bonded to O within 2.65, 2.35 and 2.5 Å, and to H within 2.45, 2.2 and 2.25. A bond to O is broken or made if it passes that by 0.15 Å on both sides. Coordinates are in Å from the O, the vacant site, the H or the middle of two H.", "film's_making": "The film is modelled by 8 cubic, periodic and stoichiometric cells of 168 atoms, with no surface and no hydrogen of their own. A learned potential cooled each from a melt, at 10 K/ps from 1,900 to 700 K, at no pressure. r²SCAN relaxed the cells to zero pressure, though a cube keeps a shear stress of about 1 GPa, and aged them: it put a vacancy (neutral, and +2) or a proton at each O, or a hydride beside each metal atom, relaxed, undid that and relaxed again, and kept any form that was over 0.04 eV lower with no O–O or metal–metal bond. A wider search can still find lower ones. A sputtered or ALD film isn't made so, and its structure may differ.", "known_errors": "At 34 sites r²SCAN's search was repeated with twice the effort and another seed. Of their 60 forms, 49 kept their energy within 0.05 eV. Seven came out lower, by up to 0.4 eV (about 30% of r²SCAN's gap), and four higher, by up to 0.75. Forms in five compositions were relaxed again in cells eight times as large, in r²SCAN at the lower cutoff and with no new search. Some bare vacancies then gave their electrons to the band, and fell by 0.4 to 1.5 eV (30% of r²SCAN's gap or more), so the small cell can hold forms that a film wouldn't. They were all three neutral ones whose filled level lay within 0.3 eV of the conduction edge, three of 13 from there to 0.7, and seven of nine at +1 within 0.6, but none of 13 deeper forms. With electrons kept at the defect, 39 levels moved by 0.05 eV (root mean square; 4% of that gap), and 81 formation energies by 0.06, but 20 others, in which more than five atoms move over 0.5 Å, by 0.18 (15%). At the same structures, 16 r²SCAN levels differed in VASP by 0.04 eV, and 40 formation energies by 0.07 (root mean squares; 3 and 5% of the gap). From each method's conduction edge, 29 levels lay on average 0.57 eV higher in r²SCAN than in the RPA with G₀W₀'s edge, and 0.40 higher in HSE06 (19 and 14% of G₀W₀'s gap). DD-PBE0's and HISS's differed from the RPA's by 2 and 5% of it (root mean squares), though their gaps are 17% wider. Where the ionised vacancy barely stays at its site, how far it settles depends on the search. ", "lab_check": "We found no measured thermodynamic level or formation energy of this defect in an amorphous film, so those and their trends with composition are unchecked. In crystalline ZnO, each method makes the vacancy deep, with no stable +1 charge, as is observed. Its filled level's depth there was 32% (1.0 eV) less than its absorption peak's energy in HSE06, which misses our bar of 0.8 eV, and 9 to 11% less in DD-PBE0 and HISS. With no bar set, 53 neutral vacancies' filled levels in amorphous InGaZnO₄ were compared with the mean optical depths of states in two sorts of transistor, which were put down to vacancies only by comparison with DFT. On average HSE06's were 17 and 31% too shallow, DD-PBE0's 36 and 13% too deep, and HISS's within 15%. HSE06's gap of amorphous InGaZnO₄ is 21% under measured ones, and DD-PBE0's and HISS's are 8 to 9% over.", "cell": {"atoms": "In42 Ga14 Zn14 O98", "side_Å": 12.97, "film's_density_g/cm³": 6.27}, "site": "cell 8, site 148 (InGa2), an O that was chosen at random, apart from its cell's others", "that_O_in_the_perfect_film": {"its_metals_(and_how_many_O_each_has)": "Ga at 1.85 Å (5 O), Ga at 1.95 Å (6 O), In at 2.16 Å (5 O)", "Bader_charge_e": -1.3, "electron's_potential_energy_over_the_mean_at_O_eV": 0.75, "atoms_within_3.5_Å_xyz": "O 0.00 0.00 0.00; Ga -1.16 1.21 0.79; Ga -0.64 -0.01 -1.84; In 1.52 -1.38 0.66; O -2.14 -1.01 -1.19; O -1.37 2.05 -1.03; O 1.04 1.03 -2.39; O -1.05 0.63 2.67; O 2.98 0.14 0.25; O 0.27 -3.01 0.02; O 0.22 -1.71 -2.51; O 1.38 2.79 0.20; O -3.10 0.78 1.02; O 1.82 -1.03 2.68; In 2.96 -0.03 -1.84"}, "cell's_gap_eV": {"r²SCAN": 0.95, "HSE06": 2.0, "DD-PBE0": 2.79, "HISS": 2.9, "HSE06, relaxed": 2.06}, "calculated_static_permittivity_in_the_correction": 13.9, "charges": [{"charge": "+2", "starting_structures": "25", "film's_change": {"furthest_move": "O by 0.74 Å", "move_over_0.5_Å": "1 O, 1 In and 1 Zn", "bonds_broken": "2 Zn–O", "bonds_made": "1 In–O"}, "atoms_within_3.5_Å_xyz": "Ga -1.43 1.30 0.79; Ga -0.67 0.08 -2.10; O -1.83 -0.83 -0.92; O -0.85 0.19 2.11; O -1.23 1.81 -1.01; O 2.59 0.06 0.20; O 1.00 1.03 -2.40; In 1.95 -1.86 0.85; O 0.33 -2.97 0.03; O 0.20 -1.63 -2.57; O 1.35 2.77 0.23; In 2.88 -0.15 -1.84; In -1.33 -2.77 -1.58", "formation_energy_eV": {"r²SCAN": 1.12, "HSE06": 1.14, "DD-PBE0": 1.83, "HISS": 1.98, "HSE06, relaxed": 1.19}, "of_which_the_images'_correction_in_r²SCAN_eV": 0.34}, {"charge": "+1", "starting_structures": "3, of which 3 gave electrons to the conduction band", "no_form": "r²SCAN found none here, and the hybrids weren't tried."}, {"charge": "0", "starting_structures": "27, of which 20 gave electrons to the conduction band", "trapped_electrons": {"of_the_highest_filled_level": "In with 3 O has 19% (and gains 0.64 e), Ga with 4 O has 15% (and gains 0.46 e)", "closest_of_those_metals": "In–Ga at 2.85 Å, against 3.73 in the perfect film"}, "film's_change": {"furthest_move": "In by 0.85 Å", "move_over_0.5_Å": "1 In", "bonds_broken": "1 In–O"}, "atoms_within_3.5_Å_xyz": "In 0.91 -0.78 0.73; Ga -1.18 1.15 0.78; Ga -0.70 0.11 -2.15; O -1.92 -0.85 -1.09; O -1.27 1.86 -1.11; O 2.74 0.16 0.21; O 0.28 -2.76 0.00; O 1.03 1.04 -2.40; O -1.12 0.64 2.75; O 0.17 -1.58 -2.61; O 1.35 2.76 0.19; O 1.67 -0.96 2.68; O -3.12 0.73 1.01; In -1.32 -2.77 -1.62; O -1.23 2.94 1.40", "trapped_electrons'_Kohn–Sham_level_eV": {"r²SCAN": -0.13, "HSE06": -0.56, "DD-PBE0": -1.25, "HISS": -0.96, "HSE06, relaxed": -0.82}, "formation_energy_eV": {"r²SCAN": 3.75, "HSE06": 3.54, "DD-PBE0": 3.58, "HISS": 4.03, "HSE06, relaxed": 3.52}}], "level_(+2/0)_from_the_conduction_edge_eV": {"r²SCAN": 1.31, "HSE06": 1.2, "DD-PBE0": 0.88, "HISS": 1.02, "HSE06, relaxed": 1.17}, "stable_charge_at_the_conduction_edge,_before_any_hop": {"r²SCAN": "+2", "HSE06": "+2", "DD-PBE0": "+2", "HISS": "+2", "HSE06, relaxed": "+2"}, "those_methods_agree_on_it": true, "notes": ["At charge 0, in r²SCAN, the highest filled level lies over the conduction edge or within 0.3 eV of it, so in a larger cell the band may take its electrons.", "At charge 0, r²SCAN's search found a way under 0.2 eV high on which it gives electrons to the conduction band."], "note_on_the_runs": "A run of rough relaxations has up to four, with the time of all and the steps of the longest.", "run_times": ["rough r²SCAN relaxations of a search, in our DFT code, 20 runs (167 to 168 atoms): 55 to 511 s each on 8 vCPUs (AMD EPYC).", "relaxations with a learned potential, and not DFT, 2 runs (167 atoms): 7 s each on one shared H100.", "r²SCAN relaxation and single point, in our DFT code, 3 runs (167 to 168 atoms): 243 to 304 s each on 8 vCPUs (AMD EPYC).", "single points in HSE06, DD-PBE0, HISS, with the search for lower states, in our DFT code, 3 runs (167 to 168 atoms): 39 to 45 s each on one H200.", "HSE06 relaxation and single point, in our DFT code, 3 runs (167 to 168 atoms): 23 to 29 s each on one H200.", "the molecule O₂ in each method, in our DFT code (2 atoms): 46 s on one H200.", "r²SCAN force constants by finite differences, in our DFT code (168 atoms): 306 s on 8 vCPUs (AMD EPYC).", "single points in r²SCAN, HSE06, DD-PBE0, HISS, with the search for lower states, in our DFT code (168 atoms): 119 s on one H200.", "single points in HSE06, with the search for lower states, in our DFT code (168 atoms): 42 s on one H200."]}